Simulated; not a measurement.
{"formula": "Ca2BiSbO6", "space_group": "P2_1/m", "property": "relaxed structure and formation energy", "method": {"name": "r²SCAN", "program": "dft", "known_error": "On oxides and halides in our tests, it missed measured formation enthalpies by 0.07 eV per atom and volumes by 1% on average. Its competing phases and elements may have used any of our builds. Put on one zero, their energies agreed within 0.13 meV per atom in nine of ten, but about one magnetic run in fifty ended in another state."}, "notes": ["A learned potential took the relaxation's first steps, and DFT finished it. No distortion of lower symmetry was looked for, except any that an order of spins or orbitals brings, so the crystal may be unstable against one.", "The values with spin–orbit coupling rest on a further run, with no atom moved. All the others leave it out. In our tests on four compounds of Pb, formation energies lay 0.12 eV per atom below measured enthalpies on average without the coupling, and 0.03 below with it.", "The hull is built from a list of measured and predicted phases of these elements, in the same method. Most of those were relaxed by a learned potential and then loosely by DFT, which in a few left the potential's cell as it was.", "Without spin–orbit coupling, which lowers free atoms of Tl, Pb, Bi and Po, the cohesive energy is too high.", "A label such as Ca1 counts that element's sites, in the structure's order.", "The gap in r²SCAN is typically 20 to 30% too narrow, by our tests.", "With spin–orbit coupling a gap in r²SCAN is usually too narrow, so it needn't be nearer the real one than the gap without."], "structure": {"cell": {"a": 5.718, "b": 8.108, "c": 5.92, "beta": 90.62}, "sites": [["Ca", "2e", 0.0066, 0.25, 0.4443], ["Ca", "2e", 0.4932, 0.25, 0.9465], ["Bi", "2a", 0, 0, 0], ["Sb", "2d", 0.5, 0, 0.5], ["O", "2e", 0.6126, 0.25, 0.5532], ["O", "2e", 0.8608, 0.25, 0.0752], ["O", "4f", 0.2119, 0.0591, 0.6639], ["O", "4f", 0.3418, 0.0568, 0.2128]], "relaxed_in": "r²SCAN", "before_relaxation": {"source": "a calculated one from the Alexandria database", "space_group": "P2_1/m", "cell": {"a": 5.775, "b": 8.235, "c": 5.967, "beta": 90.57}, "sites": [["Ca", "2e", 0.0075, 0.25, 0.4454], ["Ca", "2e", 0.4962, 0.25, 0.9489], ["Bi", "2a", 0, 0, 0], ["Sb", "2d", 0.5, 0, 0.5], ["O", "2e", 0.6151, 0.25, 0.5555], ["O", "2e", 0.8642, 0.25, 0.0751], ["O", "4f", 0.211, 0.06, 0.6649], ["O", "4f", 0.3411, 0.0575, 0.2115]]}}, "values": {"formation_energy_eV_per_atom": -2.183, "energy_above_hull_meV_per_atom": 93, "cohesive_energy_eV_per_atom": 4.79, "band_gap_eV": 1.18, "gap_is_direct": false, "least_direct_gap_eV": 1.44, "density_g_per_cm3": 6.13, "volume_Å3_per_atom": 13.72, "magnetic_order": "none", "formation_energy_with_spin_orbit_eV_per_atom": -2.129, "band_gap_with_spin_orbit_eV": 1.07, "least_direct_gap_with_spin_orbit_eV": 1.33, "dimensions_of_bonding": 3, "is_polar": false, "nearest_neighbours_Å": {"Sb–O": 1.97, "Bi–O": 2.22, "Ca–O": 2.23}, "neighbours": {"Ca1 and Ca2": "8 O (4 at 2.23 to 2.43 and 4 at 2.78 to 2.87 Å)", "Bi": "6 O (2 at 2.22, 2 at 2.36 and 2 at 2.39 Å) [BiO₆ octahedron, angles 80 to 100°]", "Sb": "6 O (2 at 1.97, 2 at 1.98 and 2 at 2.15 Å) [SbO₆ octahedron]", "O1": "2 Sb at 2.15 Å and 2 Ca at 2.35 and 2.43 Å", "O2": "2 Bi at 2.22 Å and 2 Ca at 2.23 and 2.33 Å", "O3 and O4": "1 Sb at 1.97 to 1.98 Å, 3 Ca (1 at 2.33 to 2.39 and 2 at 2.78 to 2.87 Å) and 1 Bi at 2.36 to 2.39 Å"}, "shortest_distances_of_other_pairs_Å": {"Ca–Bi": 3.32, "Ca–Sb": 3.33}, "lowest_mixture_of_other_formulas": [{"formula": "Ca2Sb2O7", "space_group": "Imma", "share_of_atoms": 0.55, "formation_energy_eV_per_atom": -2.36, "structure_is_from": "the Materials Project"}, {"formula": "CaBi2O4", "space_group": "C2/c", "share_of_atoms": 0.35, "formation_energy_eV_per_atom": -1.875, "structure_is_from": "the Materials Project"}, {"formula": "CaO", "space_group": "Fm-3m", "share_of_atoms": 0.1, "formation_energy_eV_per_atom": -3.219, "structure_is_from": "the Materials Project"}], "energy_above_that_mixture_meV_per_atom": 93}, "notes_on_the_results": {"notes": ["Through its 8 O, Ca1 shares faces with 2 Bi, edges with 4 Ca and 4 Sb, and corners with 6 Ca and 2 Bi. Through its 8 O, Ca2 shares faces with 2 Sb, edges with 4 Ca and 4 Bi, and corners with 6 Ca and 2 Sb. Through its 6 O, Bi shares faces with 2 Ca, edges with 4 Ca, and corners with 2 Ca, 2 Bi (Bi–O–Bi 131°) and 4 Sb. Through its 6 O, Sb shares faces with 2 Ca, edges with 4 Ca, and corners with 2 Ca, 4 Bi and 2 Sb (Sb–O–Sb 141°).", "The formation energy is relative to fcc Ca, rhombohedral Bi, rhombohedral Sb and O₂ molecules.", "Another structure of this formula, one from the Materials Project in space group P4/mnc, lies 57 meV per atom above the crystal.", "No moments survive from a start with parallel spins.", "The band gap is indirect, from the zone-boundary point k = (0.5, 0, −0.5) to the zone-boundary point k = (0.5, 0, 0). The least direct gap lies at the zone-boundary point k = (0.5, 0, 0). Here k is in the reciprocal axes of the conventional cell."]}, "run_times": {"relaxation_and_ground_state": ["The learned potential PET-MAD, first guess at the structure, which DFT may not use (20 atoms): 15 s on 4 vCPUs (AMD EPYC).", "r²SCAN single point, 2 runs (20 atoms): 9 s (24 k-points) and 19 s (36 k-points, spin-polarised) on 4 vCPUs (AMD EPYC).", "r²SCAN single point (20 atoms, 150 k-points): 11 s on 16 vCPUs (AMD EPYC).", "r²SCAN relaxation (20 atoms, 36 k-points, 6 steps): 9 s on 16 vCPUs (Intel Xeon).", "r²SCAN single point with band energies, 2 runs (20 atoms, 36 k-points): 14 s (bands at 98 k-points) and 15 s (bands at 31 k-points) on 16 vCPUs.", "r²SCAN single point with band energies (20 atoms, 36 k-points, bands at 20 k-points): 20 s on 4 vCPUs (Intel Xeon).", "r²SCAN+SOC single point with band energies, 2 runs (20 atoms, 24 k-points): 17 s (bands at 12 k-points) and 21 s (with a search for the band edges over many further k-points) on 16 vCPUs.", "Together these used 27 vCPU-minutes."]}}